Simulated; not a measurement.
{"property": "adsorption energy", "adsorbate": "SiMe3(OMe)", "adsorbate_name": "methoxytrimethylsilane", "adsorbate_formula": "C4H12OSi", "surface": "TiN(111), with a full layer of NH in the places of the next N", "series": ["Adsorption of trimethylsilyl compounds, Me3SiX, on TiN(111), with a full layer of NH in the places of the next N, changing the group X", "Adsorption of SiMe3(OMe) on TiN(111), changing how the surface is ended"], "definition": "The energy of the slab with one adsorbate, less those of the relaxed clean slab and the free adsorbate, so that a negative one means binding. It has no zero-point, thermal or spin–orbit term.", "method": "Plane-wave PAW DFT, with a dipole correction and Gaussian smearing of 0.2 eV, extrapolated to none. r²SCAN+rVV10 relaxed the slabs at a cutoff of 570 eV with a shifted 2×2 mesh, and their energies are single points with a shifted 3×3 mesh. rev-vdW-DF2 and vdW-DF2 each relaxed the lowest structure and its references again, with no search of its own (so a looser form may be lower in it) and with the slab scaled to its own lattice, at 510 eV (570 for vdW-DF2). The free adsorbate is in a box, at Γ with 0.01 eV of smearing, relaxed from a conformer that the learned potential OrbMol chose. The DFT code's cutoffs are the middle of a smooth edge, and its single points have its search for lower electronic states. The slab's runs have no spin.", "slab": "The slab was cut from the bulk crystal, with 7 atomic layers, of which 4 are Ti. The lowest 3 are held at the bulk's places. A held layer of O covers its back. Its cell has 48 Ti, 48 N, 12 H and 12 O, and one adsorbate on one side, which is 1.08 per nm².", "search": "The learned potential PET-MAD with D3 and another learned potential proposed poses from 240 starts and 48 further moves. DFT took a few steps in 10 trials, and went on to relax 4. The search was for the whole molecule, and didn't look for its reactions, whose products may lie much lower. Starts were put in contact, so a barrier may lie between the gas and a structure here.", "known_errors": "This sort of face wasn't checked against measurements. On others r²SCAN+rVV10 mostly bound small adsorbates too strongly, with mean errors of 23% for atoms, radicals and CO on bare metals, 31% for other molecules there and 41% on bare conducting compounds. Against the RPA on its own structures, on Cu, Ru, Mo and TiN, r²SCAN+rVV10 bound molecules more strongly by 0.42 eV on average (44%, in 38 cases), and atoms and radicals by 0.45 eV (12%, in 17). rev-vdW-DF2 did so by 21% and 13%. In 70 random cases, two searches that were at least as thorough as this one differed by over 0.05 eV in five (by up to 1.2 eV, or about 50%), and in a sixth only one of them found a minimum with the molecule whole. So a lower structure is missed in a few per cent or more. In 25 cases, 1.3 to 2 times the area moved the energy by 0.02 eV on average (1%), and 0.19 at most. On ten metallic faces two more held layers moved CO's and O's energies by 0.06 eV on average (2%), and by 0.13 at most.", "notes": ["The full, ordered layer is an idealised ending."], "adsorption_energy_eV": {"r²SCAN+rVV10": -0.54, "rev-vdW-DF2": -0.46, "vdW-DF2": -0.49}, "agreement": "The 3 functionals agree on the sign. They span 0.08 eV, or 15% of r²SCAN+rVV10's value.", "log10_of_the_desorption_rate_per_s": {"about": "Only an estimate, which takes the binding energy for the barrier. Its prefactor of 1e16 per second is assumed, and could be off by two or three powers of ten. Each 0.1 eV of error in the energy is about another, and r²SCAN+rVV10 mostly binds too strongly, so the true rate is probably higher, and may lie outside the range. A reaction may come first.", "150 °C": {"r²SCAN+rVV10": 10, "range_over_the_functionals": [10, 11]}, "300 °C": {"r²SCAN+rVV10": 11, "range_over_the_functionals": [11, 12]}}, "in_r²SCAN+rVV10": {"geometry": {"about": "A bond here is a distance within 0.4 Å of the sum of two covalent radii, or 0.3 Å with H.", "binding": "No atom of it is within bonding distance of the surface, and it has no ordinary hydrogen bond.", "pair_that_comes_nearest_to_a_bond_ang": {"adsorbate H to surface H": 2.04}, "height_of_its_lowest_O_over_the_outermost_N_ang": 3.05, "largest_move_in_the_slab_but_for_H_ang": {"Ti": 0.03}, "shortest_distance_to_its_periodic_images_ang": 5.13}, "parts_of_the_energy_eV": {"straining_the_slab": 0.03, "straining_the_adsorbate": 0.0, "between_its_periodic_images_without_the_slab": -0.01, "joining_the_two_in_those_shapes": -0.56}, "rVV10's_term_within_the_whole_eV": -0.39, "bader_charges_e": {"net_on_the_adsorbate's_atoms": -0.01}, "dipole_of_the_free_adsorbate_debye": 0.98, "work_function_clean_and_covered_eV": [2.49, 2.31], "other_relaxed_structures": [{"binding": "No atom of it is within bonding distance of the surface. It accepts 1 hydrogen bond.", "energy_from_the_same_zero_eV": -0.53}], "structure": {"about": "In Å, from the slab's nearest atom, with z along the outward normal.", "cell_ang": [[10.347, 0.0, 0.0], [-5.174, 8.961, 0.0], [0.0, 0.0, 31.0]], "adsorbate": ["Si -1.50 -3.17 2.81", "C -3.27 -3.39 2.29", "H -3.92 -2.69 2.83", "H -3.62 -4.40 2.50", "H -3.40 -3.21 1.22", "C -1.33 -3.36 4.66", "H -0.29 -3.23 4.99", "H -1.93 -2.61 5.18", "H -1.66 -4.34 4.99", "C -0.84 -1.50 2.28", "H -1.45 -0.69 2.70", "H -0.87 -1.41 1.19", "H 0.19 -1.34 2.61", "C 0.75 -4.51 2.23", "O -0.65 -4.36 2.04", "H 1.30 -3.63 1.86", "H 1.09 -5.38 1.65", "H 1.01 -4.67 3.28"], "nearest_atoms_of_the_slab": ["H 0.00 0.00 0.00", "H -2.52 -4.65 -0.01", "H -2.67 -1.52 0.00", "H -0.15 -6.02 0.00", "H -5.26 -3.06 0.00", "H -0.10 -3.18 0.00", "H 2.56 -4.55 0.00", "N -0.04 -0.06 -1.01", "N -2.62 -4.55 -1.01", "N -2.63 -1.56 -1.01", "N -0.04 -3.06 -1.01", "N -5.21 -3.05 -1.01", "N -0.04 -6.04 -1.01", "H 2.55 -1.56 0.01", "H 2.55 -7.54 0.01", "N 2.55 -4.55 -1.01", "H -5.20 -6.05 0.01", "Ti -1.76 -0.06 -2.08", "Ti -4.34 -4.54 -2.07", "Ti 0.82 -1.56 -2.06", "Ti -1.77 -3.05 -2.08", "N 2.55 -7.53 -1.01", "N 2.55 -1.56 -1.01", "Ti -4.35 -1.55 -2.08", "H -5.23 -0.07 0.01", "Ti 0.83 -4.55 -2.08"]}}, "as_the_other_functionals_relaxed_it": {"rev-vdW-DF2": {"lattice_longer_by_percent": 0.1, "distance_from_its_H_to_H_ang": 2.08}, "vdW-DF2": {"lattice_longer_by_percent": 2.5, "distance_from_its_O_to_H_ang": 2.45}}, "orbital_levels_from_the_vacuum_eV": {"about": "An empty level within 1.2 eV of the vacuum is left out.", "r²SCAN+rVV10": {"free_adsorbate": {"highest_filled": -6.44}}}, "runs_below": "They are those on the slab with its adsorbate, and any that ran out of memory. The references' had like inputs, and are left out with their warnings. The first steps were stopped after six on purpose, which the DFT code can call a failure.", "run_times": ["relaxations with a learned potential, and not DFT (138 atoms): 46 s on one shared H100.", "search for poses with the learned potential PET-MAD-S 1.6.0 and D3 (138 atoms): 1,269 s on 16 vCPUs (AMD EPYC).", "r²SCAN+rVV10 first steps from several poses in the DFT code, 3 runs (138 atoms): 855 to 1,230 s each on 8 vCPUs (AMD EPYC, Intel Xeon).", "r²SCAN+rVV10 relaxation, 2 runs (138 atoms): 97 to 134 s each on 8 vCPUs (AMD EPYC, Intel Xeon).", "run in the DFT code that needed more memory, 2 runs: 398 to 553 s each on 8 vCPUs (AMD EPYC).", "r²SCAN+rVV10 single point (138 atoms): 577 s on 16 vCPUs (AMD EPYC).", "r²SCAN+rVV10 single point, 3 runs (138 atoms): 398 to 610 s each on 8 vCPUs (AMD EPYC, Intel Xeon).", "rev-vdW-DF2 relaxation (138 atoms): 1,328 s on 8 vCPUs (Intel Xeon).", "rev-vdW-DF2 single point (138 atoms): 173 s on 8 vCPUs (Intel Xeon).", "vdW-DF2 relaxation (138 atoms): 433 s on 8 vCPUs (AMD EPYC).", "vdW-DF2 single point (138 atoms): 107 s on 16 vCPUs (Intel Xeon)."]}